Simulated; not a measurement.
{"formula": "HfTi4Ta", "space_group": "C2/m", "property": "plasma frequency and Fermi velocity", "method": {"name": "r²SCAN", "program": "The DFT code and BoltzTraP2 26.3.1", "known_error": "In our tests on 28 metals, its plasma frequencies missed the measured ones by 13% in the median and were mostly too high, most of all in the magnets Fe and FeSn, at 1.7 and 2.6 times the measured."}, "notes": ["BoltzTraP2 interpolated the bands from 1429 irreducible k-points. The sums over the Fermi surface are at 300 K, without spin–orbit coupling. The plasma frequency is Drude's, unscreened. All electrons are taken to have one mean free path λ, which isn't calculated. Correlations that make electrons heavier are left out.", "These are the figures of the magnetic order that is given, and can change much with that order.", "The remaining notes are on the crystal's structure and ground state.", "r²SCAN can give a metal moments that are too large, or that the real one lacks, and can choose the wrong order."], "caution": "The crystal's structure or ground state is in some doubt; see the notes after the results.", "structure": {"cell": {"a": 10.646, "b": 3.337, "c": 6.585, "beta": 108.18}, "sites": [["Hf", "2a", 0, 0, 0], ["Ti", "4i", 0.3261, 0, 0.1803], ["Ti", "4i", 0.3337, 0, 0.6468], ["Ta", "2c", 0, 0, 0.5]], "relaxed_in": "r²SCAN", "starting_structure": "a calculated one from the Alexandria database"}, "values": {"plasma_frequency_eV": 3.07, "rms_fermi_velocity_1e5_m_per_s": 2.29, "resistivity_times_mean_free_path_1e-16_ohm_m2": 12.7, "lowest_plasma_frequency_eV": 2.41, "highest_plasma_frequency_eV": 3.4, "resistivity_times_mean_free_path_along_best_axis_1e-16_ohm_m2": 10.5, "resistivity_times_mean_free_path_along_worst_axis_1e-16_ohm_m2": 20.3}, "ground_state": {"method": "r²SCAN", "program": "dft", "energy_above_hull_meV_per_atom": 99, "magnetic_order": "antiferromagnetic"}, "notes_on_the_results": {"notes": ["The plasma frequency is 3.40 eV along b, 3.30 along c and 2.41 normal to the bc plane, with a root mean square of 3.07. On their own k-mesh, these sums have 1.27 states per eV and atom at the Fermi level.", "The resistivity times λ is 10.5 × 10⁻¹⁶ Ω m² along b, 10.9 at 2° from c and 20.3 at 2° from the normal to the bc plane, with a harmonic mean of 12.7.", "The remaining notes are on the crystal's structure and ground state.", "In its magnetic order, a distortion strains the crystal by up to 1.7% and shifts atoms by up to 0.01 Å, which is averaged out in the structure that is given."]}, "run_times": {"this_property": ["r²SCAN single point with band energies, 7 runs (12 atoms, 432 k-points, spin-polarised): from 64 s (bands at 320 k-points) to 2.4 min (bands at 476 k-points) on 16 vCPUs, summing to 12 min.", "BoltzTraP2, band interpolation and Boltzmann transport, 3 runs (12 atoms, 26 bands): from 9 s (190 irreducible k-points) to 14 s (1,429 irreducible k-points) on 4 vCPUs (AMD EPYC), summing to 33 s.", "Together these used 3.3 vCPU-hours."]}}